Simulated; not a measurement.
{"formula": "Ca5Rh2Au", "space_group": "I4/mcm", "property": "electric field gradients and quadrupole couplings", "method": {"name": "r²SCAN", "program": "dft", "known_error": "These runs use's own PAW data, which differ from the ground state's."}, "notes": ["The gradients are for atoms at rest. Vzz is the tensor's principal value of largest size. A coupling is the size of eQVzz/h, for the isotope's tabulated quadrupole moment Q (Stone, IAEA, INDC(NDS)-0833, 2021). A site's number counts its element's sites in the structure's order.", "Spin–orbit coupling is left out, which can move the gradients at and beside Au. In our tests it moved some heavy elements' by next to nothing, and Bi's in Bi₂Se₃ by over half."], "caution": "Some of these results are doubtful; see the notes after them.", "values": {"sites": {"Ca1": {"Vzz_1e21_V_per_m2": 3.81, "asymmetry": 0.0, "isotope": "43Ca", "quadrupole_coupling_size_MHz": 3.75, "highest_NQR_line_MHz": 0.804}, "Ca2": {"Vzz_1e21_V_per_m2": -1.03, "asymmetry": 0.2, "isotope": "43Ca", "quadrupole_coupling_size_MHz": 1.02, "highest_NQR_line_MHz": 0.217}, "Rh": {"Vzz_1e21_V_per_m2": -2.93, "asymmetry": 0.05}, "Au": {"Vzz_1e21_V_per_m2": 3.42, "asymmetry": 0.0, "Vzz_axis": "along c (towards a neighbouring Ca)", "isotope": "197Au", "quadrupole_coupling_size_MHz": 45.2, "highest_NQR_line_MHz": 22.6}}}, "structure": {"cell": {"a": 7.652, "c": 14.053}, "sites": [["Ca", "4c", 0, 0, 0], ["Ca", "16l", 0.1697, 0.6697, 0.1361], ["Rh", "8h", 0.377, 0.877, 0], ["Au", "4a", 0, 0, 0.25]], "relaxed_in": "r²SCAN", "starting_structure": "a guess, made by putting other elements into another crystal's structure, and relaxing or resizing it with learned potentials"}, "ground_state": {"method": "r²SCAN", "program": "dft", "energy_above_hull_meV_per_atom": 0, "magnetic_order": "none"}, "notes_on_the_results": {"notes": ["By Löwdin's projections in the DFT code, Au's d orbitals hold 9.73 electrons, and dxy + dx²−y² − (dxz + dyz)/2 − dz² is 0.00, with z along the axis of Vzz. These counts move charge from anions to cations, so they compare only between sites with like neighbours, and to about 0.03 electron. A positive imbalance makes Vzz more positive, but uneven p orbitals, which aren't counted, often outweigh it.", "The gradient at Au is less sure than the known error says. Those of linear gold(I) were 11 to 38% too small, and those of square-planar gold(III) up to 1.9 mm/s off, most of all where the measured one is near zero.", "At Ca1, Ca2 and Rh, a coarser mesh of k-points may change the gradient by up to a quarter, or by 0.04 × 10²¹ V/m² where it is small."]}, "run_times": {"this_property": ["r²SCAN single point with electric field gradients (16 atoms, 432 k-points): 2.5 min on 4 vCPUs (Intel Xeon).", "r²SCAN single point with electric field gradients on a coarser k-mesh as a check (16 atoms, 245 k-points): 94 s on 4 vCPUs (Intel Xeon).", "r²SCAN single point (16 atoms, 245 k-points): 18 s on 16 vCPUs (AMD EPYC).", "Together these used 21 vCPU-minutes."]}}